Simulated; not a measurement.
{"formula": "RuZnSn", "space_group": "I4/mmm", "property": "plasma frequency and Fermi velocity", "method": {"name": "r²SCAN", "program": "The DFT code and BoltzTraP2 26.3.1", "known_error": "In our tests on 28 metals, its plasma frequencies missed the measured ones by 13% in the median and were mostly too high, most of all in the magnets Fe and FeSn, at 1.7 and 2.6 times the measured."}, "notes": ["BoltzTraP2 interpolated the bands from 275 irreducible k-points. The sums over the Fermi surface are at 300 K, without spin–orbit coupling. The plasma frequency is Drude's, unscreened. All electrons are taken to have one mean free path λ, which isn't calculated. Correlations that make electrons heavier are left out.", "These are the figures of the magnetic order that is given, and can change much with that order.", "The remaining notes are on the crystal's structure and ground state.", "The magnetic orders were compared without spin–orbit coupling, which is strong on Ru, and can change which is lowest."], "caution": "The crystal's structure or ground state is in some doubt; see the notes after the results.", "structure": {"cell": {"a": 3.705, "c": 14.558}, "sites": [["Ru", "4e", 0, 0, 0.1222], ["Zn", "4c", 0, 0.5, 0], ["Sn", "4e", 0, 0, 0.3137]], "relaxed_in": "r²SCAN", "starting_structure": "a calculated one from the Alexandria database"}, "values": {"plasma_frequency_eV": 3.44, "rms_fermi_velocity_1e5_m_per_s": 3.7, "resistivity_times_mean_free_path_1e-16_ohm_m2": 16.9, "lowest_plasma_frequency_eV": 2.39, "highest_plasma_frequency_eV": 3.86, "resistivity_times_mean_free_path_along_best_axis_1e-16_ohm_m2": 12.9, "resistivity_times_mean_free_path_along_worst_axis_1e-16_ohm_m2": 43.2}, "ground_state": {"method": "r²SCAN", "program": "dft", "energy_above_hull_meV_per_atom": 61, "magnetic_order": "antiferromagnetic", "kind_of_order_is_decided_in_this_method": false}, "notes_on_the_results": {"notes": ["The plasma frequency is 3.86 eV in the ab plane and 2.39 along c, with a root mean square of 3.44. On their own k-mesh, these sums have 0.55 states per eV and atom at the Fermi level.", "The resistivity times λ is 12.9 × 10⁻¹⁶ Ω m² in the ab plane and 43.2 along c, with a harmonic mean of 16.9.", "The remaining notes are on the crystal's structure and ground state.", "The magnetic order is undecided, since the lowest states are too close to rank with confidence. Only some starts reach its moments, and DFT often gives such a metal moments that the real one lacks, so this one's may not be real."]}, "run_times": {"this_property": ["r²SCAN single point with band energies, 5 runs (12 atoms, 512 k-points, spin-polarised): from 16 s (bands at 56 k-points) to 40 s (bands at 320 k-points) on 16 vCPUs (AMD EPYC), summing to 2.4 min.", "BoltzTraP2, band interpolation and Boltzmann transport, 3 runs (12 atoms, 18 bands): from 6 s (56 irreducible k-points) to 7 s (275 irreducible k-points) on 4 vCPUs (AMD EPYC), summing to 19 s.", "Together these used 39 vCPU-minutes."]}}